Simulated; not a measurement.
{"formula": "CdS", "space_group": "F-43m", "property": "a dopant's or impurity's charge states, levels and formation energy", "of": {"defect": "Cl on S's site"}, "series": ["Guests on S's site in CdS (F-43m)", "Cl on S's site in different crystals"], "results": {"r²SCAN": {"method": {"name": "r²SCAN supercell at one k-point, searched from several starting structures in PBEsol, corrected for its size, and set against HSE06's band edges, with the energies of the states that are stable or nearly so from a larger supercell of 128 atoms", "program": "VASP 6.6.1 for the supercells and the alignment of the band edges, and our DFT code for the host's permittivities, gap in HSE06 and competing phases, with our own scripts for the search, the relaxations and the size correction", "known_error": "As it's run here, 16 levels of single donors were 0.12 eV from measured ones on average, or 39% of their mean depth. It gave no value for 4 more, which may be the harder ones. The tests of the method as it's run here weren't blind: the calculation, and our rules for which values count, were refined after results on those cases had been seen, though nothing was fitted to them. With earlier builds and no larger supercell, a blind test missed our pass mark on 20 donors, whose depths were 0.15 eV from measured ones on average (75% of the mean depth). Formation energies were checked only for 8 interstitial 3d metals in Si, and were 0.43 eV (16%) from measured ones on average, and mostly too low.", "formation_energies": "They are VASP's, all lowered by 0.03 eV, which is our DFT code's difference from it on single points at a charge of +1, each with its own elements. That is because VASP's PAW files here are lighter."}, "values": {"host_band_gap_in_HSE06_eV": 2.11, "stable_charges": [1, 0], "transition_levels": [{"charges": "+1/0", "rests_on": "a hydrogen-like model with r²SCAN's band mass", "above_valence_band_eV": 2.08, "below_conduction_band_eV": 0.03, "kind": "shallow donor"}], "formation_energy_with_fermi_level_at_valence_band_top_eV": {"+1": -1.46, "0": 0.62}, "formation_energy_with_fermi_level_in_mid_gap_eV": -0.41, "growth_for_these_energies": {"favours_the_defect": "most", "chemical_potentials_from_elements_at_0_K_eV": {"Cl": -2.06, "S": -1.61}, "in_equilibrium_with": ["elemental Cd", "solid CdCl₂ from the Materials Project"]}}, "bader_charges": {"method": "Bader's partition of r²SCAN's density in our DFT code, on VASP's structures and spins, in units of e. They are usually much smaller than formal charges.", "by_the_cell's_charge": {"+1": {"guest": -0.66, "atom_that_it_replaces": -0.94, "nearest_neighbours": [{"element": "Cd", "count": 4, "mean_charge": 0.97, "in_the_perfect_crystal": 0.94}]}}}, "second_code": {"method": "Our DFT code repeated the stable states in r²SCAN as single points on VASP's structures and spins, with its own PAW files and its own energies of the elements. It then searched each for a lower electronic state, with the spin free and the atoms held. The structures, the band edges, any change in a larger supercell and any hydrogen-like estimate are taken from the first calculation, so those aren't checked.", "formation_energy_from_the_elements_in_mid_gap": {"VASP_eV": -0.83, "dft_eV": -0.86, "difference_as_percent": -3.2}, "search_by_charge": {"+1": "It found no state more than 0.05 eV lower."}}}, "HSE06": {"method": {"name": "HSE06 supercell at one k-point, with the atoms relaxed from where r²SCAN left them after a search in PBEsol, and corrected for its size, with r²SCAN's changes of energy in a larger supercell of 128 atoms", "program": "Our DFT code, after the semilocal runs in VASP 6.6.1, with our own scripts for the search, the relaxations and the size correction", "known_error": "As it's run here, 19 levels of single donors were 0.10 eV from measured ones on average, or 32% of their mean depth. It gave no value for 1 more, which may be the harder ones. The tests of the method as it's run here weren't blind: the calculation, and our rules for which values count, were refined after results on those cases had been seen, though nothing was fitted to them. With an earlier build of VASP, no larger supercell and the atoms held, a blind test missed our pass mark on 20 donors, whose depths were 0.13 eV from measured ones on average (59% of the mean depth)."}, "values": {"host_band_gap_eV": 2.11, "stable_charges": [1, 0], "transition_levels": [{"charges": "+1/0", "rests_on": "a hydrogen-like model with r²SCAN's band mass", "above_valence_band_eV": 2.08, "below_conduction_band_eV": 0.03, "kind": "shallow donor"}]}}, "DD-RSH-CAM": {"method": {"name": "DD-RSH-CAM supercell at one k-point, with the atoms relaxed from where r²SCAN left them after a search in PBEsol, and corrected for its size, with r²SCAN's changes of energy in a larger supercell of 128 atoms", "program": "Our DFT code, after the semilocal runs in VASP 6.6.1, with our own scripts for the search, the relaxations and the size correction", "known_error": "As it's run here, 20 levels of single donors were 0.15 eV from measured ones on average, or 50% of their mean depth, and mostly too deep. The tests of the method as it's run here weren't blind: the calculation, and our rules for which values count, were refined after results on those cases had been seen, though nothing was fitted to them. With an earlier build of VASP, no larger supercell and the atoms held, a blind test missed our pass mark on 17 donors, whose depths were 0.19 eV from measured ones on average (79% of the mean depth)."}, "values": {"host_band_gap_eV": 2.68, "stable_charges": [1, 0], "transition_levels": [{"charges": "+1/0", "rests_on": "a hydrogen-like model with r²SCAN's band mass", "above_valence_band_eV": 2.65, "below_conduction_band_eV": 0.03, "kind": "shallow donor"}]}}}, "agreement": "The functionals r²SCAN, HSE06 and DD-RSH-CAM agree that this defect can turn positive (a donor level), and that it is stable at a charge of +1 and 0. A level counts here however deep it is, and needn't dope the crystal. The one level that can be compared is (+1/0): r²SCAN, HSE06 and DD-RSH-CAM make it shallow by the same hydrogen-like model, and differ by under 1% of the gap. These results aren't independent: the hybrids start from r²SCAN's structures and spins, or from each other's, and try no other charge, and r²SCAN takes HSE06's band edges.", "formation_energy_from_the_elements_in_mid_gap": {"about": "The guest comes from its element at 0 K, and any atom that it replaces returns to its own, so no compound limits their chemical potentials. The Fermi level is in the middle of HSE06's gap, and each method has its own lowest charge there. The elements have r²SCAN's structures and magnetic orders in each method, but for weak moments and moves worth under 0.05 eV, and any change that r²SCAN found in a larger supercell is added in each. Unless it's noted otherwise, the r²SCAN and rev-vdW-DF2 values are VASP's, shifted by our DFT code's difference from it on single points in r²SCAN. The HSE06 value comes from the same code and supercells as its levels, with no dispersion forces. The rev-vdW-DF2 value comes from single points in VASP on r²SCAN's structures and spins, at each charge within 0.5 eV of the lowest in r²SCAN. HSE06's and rev-vdW-DF2's formation energies haven't been checked against measurements.", "r²SCAN": {"program": "VASP, shifted towards our DFT code", "charge": 1, "energy_eV": -0.86}, "HSE06": {"program": "our DFT code", "charge": 1, "energy_eV": -0.78, "by_charge_with_fermi_level_at_valence_band_top_eV": {"+1": -1.83}}, "rev-vdW-DF2": {"program": "VASP, shifted towards our DFT code", "charge": 1, "energy_eV": -0.85}, "agreement": {"on_the_sign": "they agree", "spread_eV": 0.08, "spread_as_percent_of_the_mean_size": 10}}, "explaining_quantities": {"about": "These are for the first supercell, and the charges that came out stable, except those whose energy is only an estimate. Each functional relaxes from the last one's structure, and stops once it's predicted to gain under 8 meV more (16 in r²SCAN, after its first step), so distances may be a few hundredths of an Å off its own minimum, or still the last one's. One k-point can split bonds that should be equal, by as much as 6% for a soft centre in a narrow gap, and so a splitting of that size doesn't show a real distortion. A guest's move off its site may be false too. Orbitals are Kohn–Sham ones at the supercell's one k-point, which misses the band edges, and count from that functional's own valence-band top with no correction for the cell's charge, so they aren't transition levels. The nearest atoms needn't all be bonded.", "host_band_edges_on_r²SCAN's_structure_with_the_mean_potentials_aligned": {"r²SCAN": {"valence_band_top_eV": 0.0, "conduction_band_bottom_eV": 1.53}, "HSE06": {"valence_band_top_eV": -0.39, "conduction_band_bottom_eV": 1.72}}, "host_static_permittivity_in_r²SCAN_principal_values": [9.1, 9.1, 9.1], "r²SCAN": {"moments_and_shares": "within VASP's atomic spheres", "nearest_atoms_of_the_replaced_atom_Å": {"Cd": [2.54, 2.54, 2.55, 2.55]}, "by_charge": {"+1": {"no_atom_moved_in_this_functional": true, "nearest_atoms_Å": {"Cd": [2.75, 2.75, 2.81, 2.82]}, "guest_off_its_site_Å": 0.02, "largest_move_of_a_host_atom_Å": 0.26, "the_cell's_moment_μB": 0, "highest_filled_orbital": {"eV": -0.13, "percent_on_the_guest": 0}, "lowest_empty_orbital": {"eV": 2.33, "percent_on_the_guest": 2}}}}, "HSE06": {"moments_and_shares": "Hirshfeld's and Voronoi's, in our DFT code", "nearest_atoms_of_the_replaced_atom_Å": {"Cd": [2.54, 2.54, 2.55, 2.55]}, "by_charge": {"+1": {"no_atom_moved_in_this_functional": true, "nearest_atoms_Å": {"Cd": [2.75, 2.75, 2.81, 2.82]}, "guest_off_its_site_Å": 0.02, "largest_move_of_a_host_atom_Å": 0.26, "the_cell's_moment_μB": 0, "highest_filled_orbital": {"eV": -0.16, "percent_on_the_guest": 0}, "lowest_empty_orbital": {"eV": 2.94, "percent_on_the_guest": 2}}}}, "DD-RSH-CAM": {"moments_and_shares": "Hirshfeld's and Voronoi's, in our DFT code", "nearest_atoms_of_the_replaced_atom_Å": {"Cd": [2.54, 2.54, 2.55, 2.55]}, "by_charge": {"+1": {"nearest_atoms_Å": {"Cd": [2.74, 2.74, 2.78, 2.79]}, "guest_off_its_site_Å": 0.01, "largest_move_of_a_host_atom_Å": 0.23, "the_cell's_moment_μB": 0, "highest_filled_orbital": {"eV": -0.18, "percent_on_the_guest": 0}, "lowest_empty_orbital": {"eV": 3.54, "percent_on_the_guest": 2}}}}}, "structure": {"host": {"relaxed_in": "r²SCAN", "relaxed_by": "our DFT code", "cell": {"a": 5.878}, "sites": [["Cd", "4a", 0, 0, 0], ["S", "4c", 0.25, 0.25, 0.25]], "starting_structure": "a measured one from the Crystallography Open Database"}, "defect_in_r²SCAN": {"supercell_vectors_Å": [[-8.816, 0.0, 8.816], [0.0, 8.816, 8.816], [-8.816, 8.816, 0.0]], "the_16_nearest_atoms_from_the_guest_by_charge_Å": {"+1": [["Cd", -1.6, -1.57, -1.59], ["Cd", 1.59, -1.57, 1.6], ["Cd", 1.61, 1.64, -1.61], ["Cd", -1.62, 1.64, 1.62], ["S", 2.94, -2.93, -0.02], ["S", 0.02, -2.93, -2.94], ["S", -2.95, -2.93, 0.02], ["S", -0.03, -2.93, 2.95], ["S", 2.94, -0.01, -2.94], ["S", 2.94, 0.04, 2.95], ["S", -2.95, 0.0, 2.95], ["S", -2.95, 0.04, -2.95], ["S", 2.94, 2.96, 0.03], ["S", -0.03, 2.96, -2.95], ["S", -2.95, 2.96, -0.02], ["S", 0.03, 2.96, 2.95]]}}}, "notes": {"on all the methods": ["Charges from +1 to −1 were calculated, in a supercell of 54 atoms whose images lie 12.5 Å apart. There, at one mean-value k-point, away from Γ, VASP relaxed 24 defect structures with PBEsol, and then, with r²SCAN, the best at each charge that the defect held. A relaxation stops, often at its first step in the second functional, once it is predicted to gain under 4 meV more in the first or 8 meV in the second (16 after its first step), and that gain is counted. One that runs out of steps may have up to 50 meV left. The size correction (after Kumagai and Oba) uses a static permittivity of 9.1. Of the structures in PBEsol, 12 began from random distortions, at a charge of +1. Where PBEsol left other forms near the best there, the lowest few were relaxed in r²SCAN too. Last, one in PBEsol began from the best structure of a nearby charge. That stage found no clearly lower state that is counted.", "At a charge of −1 the extra electrons spread widely from each of the search's usual starting structures that settled in PBEsol, whose conduction band lies too low. So four distorted starting structures were relaxed again at a k-point where that band lies 0.78 eV higher. The lowest structure that kept those electrons localised was relaxed in r²SCAN at the usual k-point, and kept them there too.", "Only the nearest neighbours are listed, so longer bonds may be left out.", "Every value leaves out spin–orbit coupling, which in r²SCAN narrows the host's gap by 0.02 eV (1%).", "The host was relaxed with its symmetry kept. On a coarser k-mesh that both codes took, VASP's gap with the supercell's PAW files differs from our DFT code's in HSE06 by −0.006 eV (−0.3%), and in DD-RSH-CAM by +0.008 eV (+0.3%).", "DD-RSH-CAM's share of exact exchange comes from the electronic permittivity in r²SCAN, and wasn't made self-consistent. Fitted to the screening in the random-phase approximation on r²SCAN's bands, its inverse range is 1.23 Å⁻¹.", "The search can still miss a lower structure. In 91 settled defects of a random sample, twelve further random starting structures at each charge that they held lowered the least energy at some Fermi level by over 0.1 eV in 11, in r²SCAN's first supercell. The median of those falls was 0.4 eV (17% of the gap), and the largest 1.9 eV. Counting unstable charges too, 27 of 424 states fell by over 0.1 eV. This record's values include no such further random structures.", "To scale any error here, 0.1 eV is 4.7% of this crystal's gap in HSE06. The tests and other runs of ours that the methods' notes cite mostly used earlier builds of the programs."], "on r²SCAN": ["Aligned by the mean electrostatic potential, HSE06's valence-band top lies 0.39 eV below r²SCAN's, and its conduction-band bottom 0.19 eV above r²SCAN's, whose gap is 1.53 eV with the supercell's settings. Unless it is said below, a deep level stays put while those edges move, so its depth changes by that edge's shift.", "With r²SCAN, VASP also relaxed the states that are stable or nearly so in a larger supercell, of 128 atoms whose images lie 16.6 Å apart, and corrected them likewise. That changed their energies by 0.00 eV at +1. The results include those changes, while the structures are the first cell's. Any other charge takes the change of the nearest one that was repeated. Counting from the valence-band top, the first cell alone gave (+1/0) shallow, about 0.027 eV from the conduction-band bottom by a hydrogen-like model.", "The level (+1/0) is shallow: no deeper state of its electron was found by a search that began in PBEsol, and a hydrogen-like model with a calculated band mass of 0.17 free-electron masses binds it by roughly 0.027 eV.", "At a charge of +1, it has 4 Cd at 2.75 to 2.82 Å, where S had 4 Cd at 2.55 Å.", "With the Fermi level at the valence-band top, the formation energy is 4.12 eV at a charge of −1. By these runs that charge is never stable, and in a larger cell the defect may not keep it.", "Cl₂ is taken as no richer than at 1000 K and 1 bar, and all else is at 0 K. With the Fermi level less than 1.46 eV above the valence-band top its energy is below zero, so it would form until it had pushed the Fermi level back.", "The chemical potentials rest on energies at 0 K in r²SCAN, by our DFT code, of the elements, the host and any competing phases, each relaxed within its symmetry and searched for lower magnetic states in small cells. Those phases were picked from lists of known and predicted crystals by earlier calculations and learned potentials' estimates, so one may have been missed. Unmeasured cells that seem to be only the host with a little of the guest weren't counted."], "on HSE06": ["Our DFT code then relaxed the perfect cell and three of the defect's structures in HSE06, on the same lattice. The perfect cell's atoms hardly moved. The valence-band top is the perfect cell's highest level, moved by HSE06's step from its k-point to the true top, and the gap of 2.1 eV is HSE06's by our DFT code.", "At each structure's end our DFT code searched for a lower electronic state, with the net spin free. The atoms were held in that search, so it can miss a state that is lower only once they have moved. For the states that count it found none more than 0.03 eV lower.", "With r²SCAN, VASP also relaxed the states that are stable or nearly so in a larger supercell, of 128 atoms whose images lie 16.6 Å apart, and corrected them likewise. That changed their energies by 0.00 eV at +1. HSE06 wasn't run in that cell, and its energies at those charges are given the same changes. Any other charge takes the change of the nearest one that was repeated.", "As the Fermi level rises through the gap, the defect's charge goes from +1 to 0. (+1/0) is shallow: no deeper state of its electron was found, and a hydrogen-like model with a calculated band mass of 0.17 free-electron masses binds it by roughly 0.027 eV. No negative state was found to be stable in the gap.", "Counting from the valence-band top, the study from r²SCAN's energies, in the same gap, has (+1/0) shallow, about 0.027 eV from the conduction-band bottom by a hydrogen-like model.", "At a charge of +1, it has 4 Cd at 2.75 to 2.82 Å, where S had 4 Cd at 2.55 Å.", "In HSE06 some of the charge is in a band at a charge of 0, so that state is left out.", "The defect's own relaxation in HSE06 gained 0.00 eV at +1 and 0.01 eV at −1.", "These further numbers aren't settled. A state at a charge of 0 isn't counted, since some of the charge is in a band. If it is counted, then by HSE06's own states, at +1, 0 and −1, (+1/0) lies 0.59 eV inside the conduction band. The energy of so spread an electron depends on the cell. At its one k-point, the perfect crystal's lowest empty level lies 0.92 eV above the conduction-band bottom, and the electron gains up to 0.10 eV by exchange with itself.", "A shallow level's depth isn't the hybrid's own, since the model takes the mass and permittivity that the study in r²SCAN used."], "on DD-RSH-CAM": ["Our DFT code then relaxed the perfect cell and three of the defect's structures in DD-RSH-CAM, on the same lattice. The perfect cell's atoms hardly moved. The valence-band top is the perfect cell's highest level, moved by DD-RSH-CAM's step from its k-point to the true top, and the gap of 2.7 eV is DD-RSH-CAM's by our DFT code. DD-RSH-CAM's share of exact exchange falls from 100% at short range to 18% at long range, which is the inverse of the crystal's electronic permittivity, and is half way between at 0.4 Å.", "At each structure's end our DFT code searched for a lower electronic state, with the net spin free. The atoms were held in that search, so it can miss a state that is lower only once they have moved. For the states that count it found none more than 0.03 eV lower.", "With r²SCAN, VASP also relaxed the states that are stable or nearly so in a larger supercell, of 128 atoms whose images lie 16.6 Å apart, and corrected them likewise. That changed their energies by 0.00 eV at +1. DD-RSH-CAM wasn't run in that cell, and its energies at those charges are given the same changes. Any other charge takes the change of the nearest one that was repeated.", "As the Fermi level rises through the gap, the defect's charge goes from +1 to 0. (+1/0) is shallow: no deeper state of its electron was found, and a hydrogen-like model with a calculated band mass of 0.17 free-electron masses binds it by roughly 0.027 eV. No negative state was found to be stable in the gap.", "Counting from the valence-band top, the study from r²SCAN's energies, in HSE06's gap of 2.1 eV, has (+1/0) shallow, about 0.027 eV from the conduction-band bottom by a hydrogen-like model.", "At a charge of +1, it has 4 Cd at 2.74 to 2.79 Å, where S had 4 Cd at 2.55 Å.", "In DD-RSH-CAM some of the charge is in a band at a charge of 0, so that state is left out.", "The defect's own relaxation in DD-RSH-CAM gained 0.00 eV at +1 and 0.01 eV at −1.", "These further numbers aren't settled. A state at a charge of 0 isn't counted, since some of the charge is in a band. If it is counted, then by DD-RSH-CAM's own states, at +1, 0 and −1, (+1/0) lies 0.41 eV inside the conduction band. The energy of so spread an electron depends on the cell. At its one k-point, the perfect crystal's lowest empty level lies 0.96 eV above the conduction-band bottom, and the electron gains up to 0.29 eV by exchange with itself.", "A shallow level's depth isn't the hybrid's own, since the model takes the mass and permittivity that the study in r²SCAN used."]}, "run_times": ["HSE06 single point, with a search for lower states, in our DFT code (54 atoms): 217 s on 8 vCPUs (AMD EPYC).", "HSE06 relaxation, with a search for lower states, in our DFT code, 4 runs (54 atoms): 142 to 368 s each on 8 vCPUs (AMD EPYC).", "HSE06 band edges of the host in our DFT code (2 atoms): 9 s on 16 vCPUs (AMD EPYC).", "DD-RSH-CAM single point, with a search for lower states, in our DFT code (54 atoms): 320 s on 8 vCPUs (AMD EPYC).", "DD-RSH-CAM relaxation, with a search for lower states, in our DFT code, 4 runs (54 atoms): 185 to 1,112 s each on 8 vCPUs (AMD EPYC, Intel Xeon).", "DD-RSH-CAM band edges of the host in our DFT code (2 atoms): 36 s on 16 vCPUs (Intel Xeon).", "HSE06 single point of a reference in our DFT code, 2 runs (2 to 32 atoms): 5 to 67 s each on 8 vCPUs (AMD EPYC).", "r²SCAN single point, with a search for lower states, in our DFT code, 2 runs (54 atoms): 43 to 51 s each on 8 vCPUs (AMD EPYC, Intel Xeon).", "r²SCAN single point of a reference in our DFT code, 2 runs (2 to 32 atoms): 3 to 6 s each on 8 vCPUs (AMD EPYC)."]}